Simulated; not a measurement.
{"formula": "La2Ti3O9", "space_group": "C2/m", "property": "Seebeck coefficient against doping and temperature", "of": {"carriers": "electrons"}, "method": {"name": "Boltzmann equation at a constant relaxation time, on HSE06's bands with spin–orbit coupling, as our own script fitted them to its levels and r²SCAN's", "program": "The DFT code and BoltzTraP2 26.3.1", "known_error": "In our only tests with gaps over 1 eV in r²SCAN, on three oxides and TiCoSb, whose gaps reach 2.2 eV, it fell short of all 14 measured coefficients, typically by a third."}, "notes": ["BoltzTraP2 interpolated the bands from 373 k-points that symmetry leaves distinct, and misses further points near the edges by about 3 meV.", "Each mass is that of one parabolic band with as many electrons and the same conductivity or Seebeck coefficient.", "While one sign of carrier conducts, the coefficient depends on how the relaxation time changes with energy, and not on its length. The second set of values has scattering in proportion to the density of states, which in doped crystals missed measurements by more, nearly always falling short, and sometimes had the wrong sign.", "The highest power factor is sought among the dopings of 10¹⁷ to 10²¹ per cm³ that give the coefficient the carriers' own sign, and leave the Fermi level within 0.5 eV of the gap.", "Doping only moves the Fermi level in the static crystal's bands, which is crude at 10²¹ per cm³. Phonon drag and polarons are left out, and whether the crystal can be so doped or so heated isn't calculated.", "The remaining notes are on the crystal's structure and ground state.", "The gap in r²SCAN is typically 20 to 30% too narrow, by our tests."], "caution": "Some of these results are doubtful; see the notes after them.", "values": {"net_doping_per_cm3": [1e+18, 1e+19, 1e+20, 1e+21], "seebeck_coefficient_microvolt_per_K": {"300 K": [-532, -334, -146, -34], "600 K": [-617, -419, -227, -69], "900 K": [-668, -470, -275, -104]}, "seebeck_coefficient_with_scattering_by_density_of_states_microvolt_per_K": {"300 K": [-501, -305, -114, -21], "600 K": [-571, -373, -180, -33], "900 K": [-616, -418, -223, -50]}, "seebeck_coefficient_by_axis_microvolt_per_K": {"best conducting": {"300 K": [-532, -334, -146, -34], "600 K": [-617, -419, -227, -67], "900 K": [-667, -469, -274, -99]}, "second": {"300 K": [-532, -334, -146, -34], "600 K": [-617, -419, -226, -65], "900 K": [-665, -467, -271, -93]}, "third": {"300 K": [-452, -255, -76, -276], "600 K": [-716, -528, -406, -403], "900 K": [-995, -798, -606, -365]}}, "conductivity_over_relaxation_time_1e18_per_ohm_m_s": {"300 K": [0.04, 0.4, 3.9, 33], "600 K": [0.037, 0.37, 3.7, 30], "900 K": [0.034, 0.34, 3.3, 27]}, "conductivity_over_relaxation_time_by_axis_1e18_per_ohm_m_s": {"best conducting": {"300 K": [0.062, 0.62, 6.0, 51], "600 K": [0.058, 0.58, 5.7, 47], "900 K": [0.052, 0.52, 5.1, 42]}, "second": {"300 K": [0.058, 0.58, 5.7, 47], "600 K": [0.054, 0.54, 5.3, 44], "900 K": [0.049, 0.49, 4.8, 38]}, "third": {"300 K": [0.0004, 0.0037, 0.021, 0.089], "600 K": [0.00026, 0.0026, 0.024, 0.83], "900 K": [0.00079, 0.0079, 0.087, 2.2]}}, "fermi_level_above_the_conduction_band_bottom_eV": {"300 K": [-0.1, -0.04, 0.04, 0.24], "600 K": [-0.25, -0.13, 0.0, 0.23], "900 K": [-0.42, -0.24, -0.06, 0.21]}, "conductivity_mass_in_electron_masses": {"300 K": [0.7, 0.71, 0.72, 0.86], "600 K": [0.75, 0.75, 0.77, 0.92], "900 K": [0.83, 0.83, 0.85, 1.0]}, "seebeck_mass_in_electron_masses": {"300 K": [1.3, 1.3, 1.3, 1.1], "600 K": [1.3, 1.3, 1.3, 1.2], "900 K": [1.3, 1.3, 1.3, 1.2]}, "highest_power_factor_over_relaxation_time_1e10_W_per_m_K2_s": {"300 K": 8.3, "600 K": 22, "900 K": 34}, "doping_at_that_power_factor_per_cm3": {"300 K": 9e+19, "600 K": 3e+20, "900 K": 4e+20}, "seebeck_coefficient_at_that_power_factor_microvolt_per_K": {"300 K": -152, "600 K": -147, "900 K": -161}, "gap_of_these_bands_eV": 3.55}, "structure": {"cell": {"a": 16.408, "b": 5.463, "c": 9.528, "beta": 125}, "sites": [["La", "2a", 0, 0, 0], ["La", "2d", 0, 0.5, 0.5], ["La", "4i", 0.1683, 0, 0.5017], ["Ti", "4i", 0.0907, 0, 0.76], ["Ti", "4i", 0.2477, 0, 0.2323], ["Ti", "4i", 0.4182, 0, 0.7553], ["O", "2b", 0, 0.5, 0], ["O", "2c", 0, 0, 0.5], ["O", "4i", 0.1543, 0, 0.9972], ["O", "4i", 0.3293, 0, 0.5001], ["O", "8j", 0.0083, 0.242, 0.2669], ["O", "8j", 0.1591, 0.2511, 0.7263], ["O", "8j", 0.1665, 0.2397, 0.2588]], "relaxed_in": "r²SCAN", "starting_structure": "a calculated one from the Materials Project"}, "ground_state": {"method": "r²SCAN", "program": "dft", "energy_above_hull_meV_per_atom": 31, "magnetic_order": "none"}, "notes_on_the_results": {"notes": ["The bands are r²SCAN's, corrected by a fit to HSE06's own levels at 36 k-points. Near the edges the fit misses a point that is left out of it by about 4 meV, on average.", "The bands have a gap of 3.55 eV, against a gap of 2.48 eV in r²SCAN with spin–orbit coupling. HSE06 places f bands only roughly, so these results would be unreliable if the narrow f bands of La lay near a band edge, which this calculation doesn't tell.", "Within 0.3 eV of their bottom, the conduction bands have minima at Γ (one valley) and at the zone-boundary point k = (0, 0, 0.5) (one valley, 0.11 eV higher). Here k is in the reciprocal axes of the conventional cell. Valleys with a barrier of under 15 meV between them count as one.", "The values without an axis are for grains of all orientations side by side. In so low a symmetry the axes are the conductivity's principal ones, which are found anew at each doping and temperature. It can conduct under 5% as well along the third as it does at best, so the coefficient there is of little use."]}, "run_times": {"this_property": ["r²SCAN+SOC single point with band energies, 10 runs (28 atoms, 36 k-points): from 25 s (bands at 6 k-points) to 79 s (bands at 63 k-points) on 16 vCPUs (AMD EPYC), summing to 8.9 min.", "Gaussian-process model of a hybrid's correction to the bands, 3 runs: 3 to 4 s each on 4 vCPUs (Intel Xeon), summing to 10 s.", "HSE06+SOC single point with band energies, 4 runs (28 atoms, 12 k-points, light settings): from 81 s (bands at 6 k-points) to 1.8 min (bands at 9 k-points) on 32 vCPUs (AMD EPYC), summing to 6.1 min.", "BoltzTraP2, band interpolation and Boltzmann transport (28 atoms, 25 bands, 373 irreducible k-points): 7 s on 4 vCPUs (Intel Xeon).", "BoltzTraP2, band interpolation and search for valleys (28 atoms, 25 bands, 373 irreducible k-points): 4 s on 4 vCPUs (Intel Xeon).", "Together these used 5.7 vCPU-hours."]}}